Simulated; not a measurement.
{"material": "R-3m Pt₂Te₃(0001) on P2₁3 CoSi(111)", "family": "joints between two conductors", "design": {"substrate": "CoSi", "film": "Pt2Te3", "fit": 1}, "method": "One abrupt interface between two stoichiometric slabs in vacuum, at 0 K, with the film strained to the substrate. Indices are on the axes of each space group's standard setting. Each crystal was relaxed beforehand in r²SCAN+rVV10 in VASP. The learned potential PET-MAD ranked its faces and endings, and with D3 chose the arrangement, and but for magnetic metals and some other magnets set the film's thinning and inner displacements and each slab's far face, which DFT holds as they are. r²SCAN+rVV10 in our DFT code (PAW, 480 eV, dipole correction) relaxed up to 6 Å on each side of the interface, and the same atoms of each slab alone, for up to three pairs of endings. The values are those of the pair with the highest work of separation less the cost of its two cuts, which is the potential's less what the bare slabs gain in DFT.", "check_against_measurements": {"summary": "The works were compared with published values for 30 pairs. The 6 pairs of solid elements, whose values rest on estimated surface energies, were 0.27 J/m² off (root mean square), but the 24 of a metal on a carbide, nitride or boride, mostly measured as liquid drops and then raised by 28% (the median by which the solid metals' calculated surface energies exceed their liquids' measured surface tensions), were 1.3 J/m² too high on average, and their differences hardly beat predicting none (1.15 against 1.26 J/m²). The work functions of 41 faces, nearly all of elements, were 0.31 eV off, and 0.11 eV too low on average. Works between other compounds, and the distance, are unchecked. About a fifth of the library was added after this comparison: most of its magnets, ordered alloys and semimetals, every crystal of over 24 atoms, and those with Pr, Nd or a noble gas.", "properties": {"work of separation": {"bar": "missed, with an error in a change of 1.18 J/m², against a bar of 0.45 and 1.44 for predicting no change", "least_change_taken_as_resolved": "1.45 J/m²"}, "contact potential": {"bar": "missed, with an error in a change of 0.41 eV, against a bar of 0.30 and 0.82 for predicting no change", "least_change_taken_as_resolved": "0.45 eV"}}}, "warnings": ["Nothing tests how far the two crystals would react in time, or whether this interface could be grown. Other faces, endings or oxygen contents can give very different values."], "substrate": {"formula": "CoSi", "space_group": "P2_13", "lattice_lengths_A": [4.376, 4.376, 4.376], "face": "(111)", "cells_in_the_ending": 1, "outer_planes_before_relaxing": "Co₃, Si₃ at 0.8 Å, CoSi at 1.6 Å, Co₃ at 2.5 Å", "on_the_relaxed_bare_face": "each element's outermost atom lies at a depth of 0.0 Å for Co and 0.4 Å for Si", "bare_work_function_eV": 4.93}, "film": {"formula": "Pt2Te3", "space_group": "R-3m", "lattice_lengths_A": [4.014, 4.014, 51.778], "face": "(0001)", "cells_in_the_ending": 1, "outer_planes_before_relaxing": "Te, Pt at 1.4 Å, Te at 2.7 Å", "on_the_relaxed_bare_face": "each element's outermost atom lies at a depth of 0.0 Å for Te and 1.4 Å for Pt", "note": "The lattice lengths are the unstrained crystal's, and the bare levels the strained film's.", "bare_work_function_eV": 4.7}, "fit": "7 cells of Pt₂Te₃(0001) on 3 of CoSi(111), with [41-50] along [1-21], in 99.5 Å² and 190 atoms; the film is strained by +0.9% and +0.9% in the plane and −1.1% along its normal", "values": {"work_of_separation_J_per_m2": 1.47, "shortest_distance_across_A": 2.47, "contact_potential_eV": -0.22}, "standard_errors": {}, "definitions": {"work_of_separation_J_per_m2": "The energy to part the interface into two relaxed slabs, with the film still strained.", "shortest_distance_across_A": "The shortest distance between an atom of the substrate and one of the film.", "contact_potential_eV": "The film's work function less the substrate's, on the bare faces that join."}, "search": ["the learned potential PET-MAD, with D3's dispersion, relaxed 64 placings of 2 pairs of endings, and has a work of separation of 1.84 J/m² for this one", "CoSi ends, before relaxing and in one cell of its face, in Co₃, Si₃ at 0.8 Å, CoSi at 1.6 Å, Co₃ at 2.5 Å", "Pt₂Te₃ ends, before relaxing and in one cell of its face, in Te, Pt at 1.4 Å, Te at 2.7 Å"], "other_endings": ["in the same DFT with CoSi ending in Si, Co₃ at 0.8 Å, Si₃ at 1.6 Å, CoSi at 2.4 Å, which ranks 0.05 J/m² behind: contact potential −0.42 eV and work of separation 1.30 J/m², with a bare work function of 5.12 eV for CoSi and Pt–Si nearest across (its joined cell's furthest atom, of Si, moved 1.18 Å; less sure, for the start of a reaction or of mixing)"], "bonding": "shortest distance across 2.47 Å (Te–Co, the film's atom first); contacts within 1.17 times their covalent radii and 0.7 Å of both atoms' shortest: Te–Co 13.1 per nm² at 2.47–2.95 Å", "structure": {"cell_A": [[0.0, 10.719, 0.0], [-9.283, -5.359, 0.0], [0.0, 0.0, 43.2]], "symbols": "Si Co Si Si Si Co Co Co Si Co Si Si Si Co Co Co Si Co Si Si Si Co Co Co Si Co Si Si Si Co Co Co Si Co Si Si Si Co Co Co Si Co Si Si Si Co Co Co Si Co Si Si Si Co Co Co Si Co Si Si Si Co Co Co Si Co Si Si Si Co Co Co Si Co Si Si Si Co Co Co Si Co Si Si Si Co Co Co Si Co Si Si Si Co Co Co Si Co Si Si Si Co Co Co Si Co Si Si Si Co Co Co Si Co Si Si Si Co Co Co Te Pt Te Te Pt Pt Te Te Pt Te Te Pt Te Te Pt Pt Te Te Pt Te Te Pt Te Te Pt Pt Te Te Pt Te Te Pt Te Te Pt Pt Te Te Pt Te Te Pt Te Te Pt Pt Te Te Pt Te Te Pt Te Te Pt Pt Te Te Pt Te Te Pt Te Te Pt Pt Te Te Pt Te", "substrate_atoms": 120, "positions_from_the_learned_potential_A": [[-3.1, 1.79, 7.38], [-6.19, 3.57, 7.85], [-6.75, 1.49, 8.33], [-4.1, 4.13, 8.32], [-7.7, 5.1, 8.33], [-2.41, 0.43, 9.13], [-2.26, 3.06, 9.13], [-4.61, 1.87, 9.13], [-6.19, 3.57, 9.97], [-6.19, -0.0, 10.2], [-3.68, 3.24, 10.89], [-4.06, 0.55, 10.89], [-1.54, 1.57, 10.89], [-5.54, 2.16, 11.67], [-5.29, 4.84, 11.67], [-7.74, 3.71, 11.66], [-6.19, 0.0, 12.47], [-3.09, 1.79, 12.7], [-6.77, 5.02, 13.41], [-7.16, 2.34, 13.41], [-4.64, 3.35, 13.41], [-2.44, 3.95, 14.16], [-5.3, 1.27, 14.16], [-1.55, 0.14, 14.16], [-3.1, 1.79, 14.97], [-6.19, 3.57, 15.21], [-6.77, 1.45, 15.94], [-4.07, 4.13, 15.95], [-7.74, 5.12, 15.93], [-2.43, 0.4, 16.64], [-2.2, 3.07, 16.65], [-4.64, 1.92, 16.66], [-6.21, 3.53, 17.48], [-3.1, 5.36, 17.73], [-3.61, 3.26, 18.49], [-4.08, 0.58, 18.49], [-1.45, 1.56, 18.49], [-5.49, 2.17, 19.17], [-5.33, 4.79, 19.05], [-7.8, 3.63, 19.08], [-6.19, -3.57, 7.38], [-9.28, -1.79, 7.85], [-0.57, 1.49, 8.33], [-7.2, -1.23, 8.32], [-1.52, 5.1, 8.33], [-5.5, 5.79, 9.13], [-5.36, -2.3, 9.13], [-7.71, -3.49, 9.13], [-9.28, -1.79, 9.97], [-9.28, 5.36, 10.2], [-6.78, -2.12, 10.89], [-7.16, 5.91, 10.89], [-4.63, 6.93, 10.89], [-8.63, -3.2, 11.67], [-8.39, -0.52, 11.67], [-1.55, 3.71, 11.66], [-0.0, 0.0, 12.47], [-6.19, -3.57, 12.7], [-0.58, 5.02, 13.41], [-0.97, 2.34, 13.41], [-7.74, -2.01, 13.41], [-5.53, -1.41, 14.16], [-8.39, -4.09, 14.16], [-4.64, 5.49, 14.16], [-6.18, 7.15, 14.97], [-9.28, -1.78, 15.21], [-0.57, 1.46, 15.93], [-7.15, -1.23, 15.94], [-1.55, 5.13, 15.94], [-5.53, 5.73, 16.65], [-5.3, -2.3, 16.66], [-7.72, -3.46, 16.64], [-9.24, -1.78, 17.48], [-6.19, 0.0, 17.74], [-6.74, -2.11, 18.49], [-7.21, 5.84, 18.49], [-4.66, 6.85, 18.48], [-8.53, -3.21, 19.08], [-8.42, -0.48, 19.17], [-1.48, 3.71, 19.05], [-0.0, 7.15, 7.38], [-3.09, 8.93, 7.85], [-3.66, 6.85, 8.33], [-1.01, 9.48, 8.32], [-4.61, -0.25, 8.33], [-8.6, 0.43, 9.13], [-8.45, 3.06, 9.13], [-1.52, 7.23, 9.13], [-3.09, -1.79, 9.97], [-3.09, 5.36, 10.2], [-0.59, 8.6, 10.89], [-0.97, 5.91, 10.89], [-7.73, 1.57, 10.89], [-2.44, 7.52, 11.67], [-2.2, -0.52, 11.67], [-4.64, -1.65, 11.66], [-3.09, 5.36, 12.47], [-9.28, 1.79, 12.7], [-3.67, -0.33, 13.41], [-4.06, 7.7, 13.41], [-1.55, 8.71, 13.41], [-8.63, 3.95, 14.16], [-2.2, 6.63, 14.16], [-7.74, 0.13, 14.16], [-0.0, 7.14, 14.97], [-3.1, -1.78, 15.21], [-3.67, 6.81, 15.95], [-0.98, 9.5, 15.93], [-4.65, -0.22, 15.94], [-8.62, 0.38, 16.66], [-8.42, 3.05, 16.64], [-1.56, 7.28, 16.65], [-3.13, -1.75, 17.48], [-0.0, 0.0, 17.7], [-0.63, 8.68, 18.49], [-1.02, 5.96, 18.48], [-7.75, 1.54, 18.49], [-2.47, 7.58, 19.05], [-2.24, -0.42, 19.08], [-4.66, -1.69, 19.17], [-4.85, 3.84, 35.82], [-3.09, 5.37, 34.45], [-5.3, 6.14, 33.1], [-4.86, 3.83, 30.42], [-3.09, 5.37, 29.23], [-2.65, 3.07, 27.78], [-4.86, 3.83, 26.6], [-3.1, 5.36, 23.78], [-5.36, 6.15, 22.52], [-4.92, 3.67, 21.21], [-0.88, 4.61, 35.82], [-8.39, 0.78, 34.45], [-1.32, 6.91, 33.1], [-0.88, 4.6, 30.42], [-8.4, 0.77, 29.23], [-7.96, -1.52, 27.78], [-0.88, 4.6, 26.6], [-8.36, 0.77, 24.0], [-1.29, 6.93, 22.52], [-0.72, 4.63, 21.21], [-2.2, 0.78, 35.82], [-0.43, 2.31, 34.45], [-2.64, 3.08, 33.1], [-2.21, 0.77, 30.42], [-0.44, 2.3, 29.23], [-9.28, -5.35, 27.78], [-2.21, 0.77, 26.6], [-0.59, 2.3, 24.08], [-2.65, 3.01, 22.52], [-2.19, 0.56, 21.36], [-6.18, 0.01, 35.82], [-4.41, 1.54, 34.45], [-6.62, 2.31, 33.1], [-6.19, 0.01, 30.42], [-4.42, 1.54, 29.23], [-3.98, -0.76, 27.78], [-6.19, 0.01, 26.6], [-4.45, 1.49, 24.0], [-6.63, 2.33, 22.75], [-6.19, 0.0, 20.66], [-7.51, -3.81, 35.82], [-5.74, -2.28, 34.45], [-7.95, -1.52, 33.1], [-7.51, -3.82, 30.42], [-5.75, -2.29, 29.23], [-5.3, 6.13, 27.78], [-7.51, -3.82, 26.6], [-5.78, -2.25, 24.0], [-8.0, -1.53, 22.76], [-7.72, -3.74, 21.36], [-8.83, 3.08, 35.82], [-7.06, 4.61, 34.45], [-9.28, -5.34, 33.1], [-8.84, 3.07, 30.42], [-7.07, 4.6, 29.23], [-6.63, 2.3, 27.78], [-8.84, 3.07, 26.6], [-7.01, 4.71, 24.07], [-0.01, 0.01, 22.8], [-8.68, 3.2, 21.36], [-3.53, 7.67, 35.82], [-1.76, 9.2, 34.45], [-3.97, -0.75, 33.1], [-3.53, 7.66, 30.42], [-1.77, 9.19, 29.23], [-1.32, 6.9, 27.78], [-3.53, 7.66, 26.6], [-1.7, 9.08, 24.07], [-3.96, -0.79, 22.75], [-3.65, 7.79, 21.21]], "relaxed_positions_A": [[-3.1, 1.79, 7.38], [-6.19, 3.57, 7.85], [-6.75, 1.49, 8.33], [-4.1, 4.13, 8.32], [-7.7, 5.1, 8.33], [-2.41, 0.43, 9.13], [-2.26, 3.06, 9.13], [-4.61, 1.87, 9.13], [-6.19, 3.57, 9.97], [-6.19, -0.0, 10.2], [-3.68, 3.24, 10.89], [-4.06, 0.55, 10.89], [-1.54, 1.57, 10.89], [-5.54, 2.16, 11.67], [-5.29, 4.84, 11.67], [-7.74, 3.71, 11.66], [-6.19, 0.0, 12.47], [-3.09, 1.79, 12.7], [-6.77, 5.02, 13.41], [-7.16, 2.34, 13.41], [-4.64, 3.35, 13.41], [-2.45, 3.94, 14.18], [-5.29, 1.27, 14.18], [-1.55, 0.15, 14.18], [-3.09, 1.79, 14.99], [-6.18, 3.56, 15.21], [-6.76, 1.45, 15.95], [-4.06, 4.12, 15.94], [-7.73, 5.12, 15.94], [-2.42, 0.4, 16.7], [-2.19, 3.08, 16.68], [-4.63, 1.92, 16.7], [-6.2, 3.53, 17.49], [-3.1, 5.36, 17.76], [-3.61, 3.26, 18.49], [-4.09, 0.57, 18.53], [-1.45, 1.56, 18.53], [-5.49, 2.19, 19.2], [-5.33, 4.78, 19.08], [-7.78, 3.63, 19.13], [-6.19, -3.57, 7.38], [-9.28, -1.79, 7.85], [-0.57, 1.49, 8.33], [-7.2, -1.23, 8.32], [-1.52, 5.1, 8.33], [-5.5, 5.79, 9.13], [-5.36, -2.3, 9.13], [-7.71, -3.49, 9.13], [-9.28, -1.79, 9.97], [-9.28, 5.36, 10.2], [-6.78, -2.12, 10.89], [-7.16, 5.91, 10.89], [-4.63, 6.93, 10.89], [-8.63, -3.2, 11.67], [-8.39, -0.52, 11.67], [-1.55, 3.71, 11.66], [-0.0, 0.0, 12.47], [-6.19, -3.57, 12.7], [-0.58, 5.02, 13.41], [-0.97, 2.34, 13.41], [-7.74, -2.01, 13.41], [-5.54, -1.41, 14.18], [-8.38, -4.09, 14.18], [-4.64, 5.51, 14.18], [-6.19, 7.14, 14.99], [-9.27, -1.78, 15.21], [-0.57, 1.47, 15.94], [-7.15, -1.22, 15.95], [-1.54, 5.14, 15.95], [-5.52, 5.72, 16.68], [-5.31, -2.31, 16.7], [-7.72, -3.46, 16.7], [-9.23, -1.78, 17.49], [-6.19, -0.0, 17.75], [-6.74, -2.1, 18.53], [-7.21, 5.84, 18.53], [-4.65, 6.86, 18.49], [-8.54, -3.2, 19.12], [-8.44, -0.49, 19.2], [-1.48, 3.71, 19.08], [-0.0, 7.15, 7.38], [-3.09, 8.93, 7.85], [-3.66, 6.85, 8.33], [-1.01, 9.48, 8.32], [-4.61, -0.25, 8.33], [-8.6, 0.43, 9.13], [-8.45, 3.06, 9.13], [-1.52, 7.23, 9.13], [-3.09, -1.79, 9.97], [-3.09, 5.36, 10.2], [-0.59, 8.6, 10.89], [-0.97, 5.91, 10.89], [-7.73, 1.57, 10.89], [-2.44, 7.52, 11.67], [-2.2, -0.52, 11.67], [-4.64, -1.65, 11.66], [-3.09, 5.36, 12.47], [-9.28, 1.79, 12.7], [-3.67, -0.33, 13.41], [-4.06, 7.7, 13.41], [-1.55, 8.71, 13.41], [-8.64, 3.94, 14.18], [-2.19, 6.63, 14.18], [-7.74, 0.15, 14.18], [-0.0, 7.15, 14.99], [-3.1, -1.78, 15.21], [-3.68, 6.82, 15.94], [-0.98, 9.49, 15.94], [-4.65, -0.23, 15.95], [-8.63, 0.39, 16.7], [-8.42, 3.06, 16.7], [-1.57, 7.28, 16.68], [-3.13, -1.75, 17.49], [0.0, 0.0, 17.74], [-0.62, 8.68, 18.53], [-1.02, 5.96, 18.5], [-7.73, 1.53, 18.53], [-2.48, 7.59, 19.08], [-2.25, -0.44, 19.12], [-4.64, -1.7, 19.2], [-4.87, 3.85, 35.89], [-3.1, 5.38, 34.51], [-5.31, 6.15, 33.16], [-4.88, 3.84, 30.48], [-3.11, 5.37, 29.3], [-2.67, 3.08, 27.84], [-4.88, 3.84, 26.66], [-3.1, 5.36, 23.85], [-5.35, 6.17, 22.58], [-4.97, 3.69, 21.27], [-0.89, 4.62, 35.89], [-8.41, 0.79, 34.51], [-1.33, 6.91, 33.16], [-0.9, 4.61, 30.48], [-8.41, 0.78, 29.3], [-7.97, -1.52, 27.84], [-0.9, 4.61, 26.66], [-8.34, 0.75, 24.08], [-1.28, 6.9, 22.59], [-0.72, 4.58, 21.27], [-2.22, 0.79, 35.89], [-0.45, 2.32, 34.51], [-2.66, 3.09, 33.16], [-2.22, 0.78, 30.48], [-0.46, 2.31, 29.3], [-9.3, -5.34, 27.84], [-2.22, 0.78, 26.66], [-0.61, 2.26, 24.17], [-2.67, 3.0, 22.58], [-2.2, 0.57, 21.42], [-6.2, 0.02, 35.89], [-4.43, 1.55, 34.51], [-6.64, 2.32, 33.16], [-6.2, 0.01, 30.48], [-4.43, 1.55, 29.3], [-3.99, -0.75, 27.84], [-6.2, 0.01, 26.66], [-4.47, 1.48, 24.07], [-6.65, 2.33, 22.82], [-6.19, 0.01, 20.7], [-7.52, -3.81, 35.89], [-5.75, -2.28, 34.51], [-7.96, -1.51, 33.16], [-7.53, -3.81, 30.48], [-5.76, -2.28, 29.3], [-5.32, 6.14, 27.84], [-7.53, -3.81, 26.66], [-5.78, -2.24, 24.07], [-8.0, -1.56, 22.83], [-7.7, -3.74, 21.43], [-8.85, 3.08, 35.89], [-7.08, 4.62, 34.51], [-9.29, -5.34, 33.16], [-8.85, 3.08, 30.48], [-7.09, 4.61, 29.3], [-6.64, 2.31, 27.84], [-8.85, 3.08, 26.66], [-7.03, 4.72, 24.14], [-0.01, -0.0, 22.84], [-8.69, 3.17, 21.42], [-3.54, 7.68, 35.89], [-1.78, 9.21, 34.51], [-3.99, -0.74, 33.16], [-3.55, 7.67, 30.48], [-1.78, 9.2, 29.3], [-1.34, 6.91, 27.84], [-3.55, 7.67, 26.66], [-1.68, 9.07, 24.16], [-3.95, -0.78, 22.82], [-3.61, 7.81, 21.27]], "largest_force_eV_per_A": 0.02}, "run_times": ["structure search with the learned potential PET-MAD and D3 (190 atoms): 362 s on 16 vCPUs (Intel Xeon).", "r²SCAN+rVV10 relaxation of a slab in our DFT code, 5 runs (70 to 190 atoms): 58 to 678 s each on 16 vCPUs (AMD EPYC, Intel Xeon).", "r²SCAN+rVV10 single point of a slab in our DFT code, 2 runs (190 atoms): 296 to 329 s each on 60 vCPUs (AMD EPYC).", "r²SCAN+rVV10 single point of a slab in our DFT code, 3 runs (70 to 120 atoms): 77 to 90 s each on 16 vCPUs (AMD EPYC)."]}